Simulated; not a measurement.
{"formula": "Ca3Ga2N4", "space_group": "C2/c", "property": "point defect", "of": {"defect": "Li on Ca's site", "site": ["Ca", "4e", 0, 0.1016, 0.25]}, "method": {"name": "HSE06 supercell at one k-point, with the atoms held where r²SCAN left them after a search in PBEsol, and corrected for its size", "program": "VASP 6.6.1, with our DFT code for the band gap and the permittivities, and pydefect 0.10.1 for the correction", "known_error": "Only two deep acceptors' levels were checked, which were 0.06 and 0.13 eV deeper than measured."}, "notes": ["Charges from +1 to −1 were calculated, in a supercell of 72 atoms whose images lie 10.0 Å apart. There, at one mean-value k-point, away from Γ, VASP relaxed nine defect structures with PBEsol, and then, with r²SCAN, the best at each charge that the defect held. A relaxation stops, often at its first step in the second functional, once it is predicted to gain under 4 meV more in the first or 8 meV in the second, and that gain is counted. One that runs out of steps may have up to 50 meV left. The size correction (after Kumagai and Oba) uses a static permittivity of 16 to 23 by axis. Of two sites it is on the one that is lowest at a charge of −1, by 0.46 eV in PBEsol. Its other charges were started only there, and on another site its levels may differ.", "Only the nearest neighbours are listed, so longer bonds may be left out.", "The remaining notes are on the crystal's structure and ground state.", "The gap in r²SCAN is typically 20 to 30% too narrow, by our tests."], "caution": "Some of these results are doubtful; see the notes after them.", "structure": {"cell": {"a": 10.628, "b": 8.321, "c": 5.553, "beta": 91.19}, "sites": [["Ca", "4e", 0, 0.1016, 0.25], ["Ca", "8f", 0.1163, 0.3647, 0.5449], ["Ga", "8f", 0.203, 0.1192, 0.9054], ["N", "8f", 0.1178, 0.325, 0.0185], ["N", "8f", 0.158, 0.0812, 0.568]], "relaxed_in": "r²SCAN", "starting_structure": "a measured one from the Crystallography Open Database"}, "values": {"host_band_gap_eV": 3.18, "stable_charges": [0, -1], "transition_levels": [{"charges": "0/-1", "above_valence_band_eV": 0.03, "below_conduction_band_eV": 3.15, "kind": "shallow acceptor"}]}, "ground_state": {"method": "r²SCAN", "program": "our DFT code", "energy_above_hull_meV_per_atom": 0, "magnetic_order": "none"}, "notes_on_the_results": {"notes": ["VASP then ran HSE06 on three of the defect's structures and on the perfect cell, with the atoms held. Those are the states that were stable in r²SCAN or might become so, and the hybrid hasn't tested any other charge. The valence-band top is the perfect cell's highest level, moved by r²SCAN's step from its k-point to the true top, and the gap of 3.2 eV is HSE06's by our DFT code.", "As the Fermi level rises through the gap, the defect's charge goes from 0 to −1. (0/−1) is shallow: no deeper state of its hole was found, and a hydrogen-like model with a calculated band mass of 0.64 free-electron masses binds it by roughly 0.026 eV. No positive state was found to be stable in the gap (though the crossing (+1/−1) lies only 0.12 eV inside the valence band).", "Counting from the valence-band top, the study from r²SCAN's energies, in the same gap, has (0/−1) shallow, about 0.026 eV from the valence-band top by a hydrogen-like model.", "At a charge of −1, it has 4 N at 2.23 to 2.41 Å and 4 Ga at 2.68 to 2.86 Å, where Ca had 6 N at 2.42 to 2.60 Å and 2 Ga at 2.92 Å (of which 2 N are now 3.01 Å away), and lies 0.5 Å off the site.", "In HSE06 some of the charge is in a band at a charge of 0, so that state is left out.", "These further numbers aren't settled. A state at a charge of 0 isn't counted, since some of the charge is in a band. If it is counted, then by HSE06's own states, at +1, 0 and −1, (0/−1) lies 0.10 eV above the valence-band top. The energy of so spread a hole depends on the cell. At its one k-point, the perfect crystal's highest filled level lies 0.16 eV below the valence-band top, and the hole gains up to 0.13 eV by exchange with itself.", "A shallow level's depth isn't the hybrid's own, since the model takes its mass and permittivity from the study in r²SCAN. HSE06 often makes so wide a gap too narrow, by a few tenths of an eV or, in the widest, by over 2 eV, so levels may lie further from one edge or both than is given, and one just inside the true gap may be missed."]}, "run_times": {"this_property": ["Our DFT code, r²SCAN single point (18 atoms, 36 k-points): 9 s on 4 vCPUs (AMD EPYC).", "Our DFT code, HSE06 single point (18 atoms, 36 k-points): 60 s on 16 vCPUs (AMD EPYC).", "Our DFT code, r²SCAN single point with band energies (18 atoms, 90 k-points, bands at 4 k-points): 18 s on 4 vCPUs (AMD EPYC).", "Our DFT code, r²SCAN DFPT Γ-point phonons, permittivity and Born charges with their ground state (18 atoms, 72 k-points, further k-points of its own for the field's response): 47 s on 16 vCPUs (AMD EPYC).", "pydefect, finite-size charge corrections, 13 runs: 2 to 4 s each on 4 vCPUs, summing to 34 s.", "Its runs, timed or not, include those on the perfect crystal, and the semilocal search for the defect's structures."]}}